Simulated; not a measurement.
{"formula": "C13H13AgN2O2S", "space_group": "P-1", "property": "relaxed structure and formation energy", "method": {"name": "r²SCAN+rVV10", "program": "dft", "known_error": "On molecular and organic crystals with hydrogen in our tests, none with a Hubbard U, it put 14 formation energies 0.1 eV per atom below their measured enthalpies, and made volumes 5% too small, on average. Its competing phases and elements may have used any of our builds. Put on one zero, their energies agreed within 0.13 meV per atom in nine of ten, but about one magnetic run in fifty ended in another state."}, "notes": ["The hull is built from a list of measured and predicted phases of these elements, in the same method. Most of those were relaxed by a learned potential and then loosely by DFT, which in a few left the potential's cell as it was.", "In our tests the cohesive energies of 22 transition metals missed by 0.4 eV per atom on average, and a compound carries its elements' errors in proportion.", "The formation energy leaves out zero-point energy, which matters with so much hydrogen.", "An organic compound can lie far above the hull and still keep, since its bonds change only over high barriers.", "The groups are judged by their atoms' distances, and leave out bonds to metals.", "A label such as Ag1 counts that element's sites, in the structure's order.", "The formation energy is relative to fcc Ag, graphite, O₂ molecules, N₂ molecules, H₂ molecules and orthorhombic S₈.", "Our list of phases has no other structure of this formula, so none was compared.", "r²SCAN+rVV10 puts Cu's and Ag's filled d levels too high, so such a compound's gap is typically 0.6 to 1.1 eV too narrow, and can close."], "structure": {"cell": {"a": 5.971, "b": 8.079, "c": 13.579, "alpha": 92.78, "beta": 94.7, "gamma": 102.02}, "sites": [["Ag", "1a", 0, 0, 0], ["Ag", "1d", 0.5, 0, 0], ["C", "2i", -0.004, 0.0983, 0.3647], ["C", "2i", 0.0122, 0.8152, 0.5454], ["C", "2i", 0.1728, 0.3722, 0.6049], ["C", "2i", 0.1876, 0.2769, 0.5092], ["C", "2i", 0.1937, 0.4656, 0.2361], ["C", "2i", 0.2092, 0.1015, 0.3292], ["C", "2i", 0.2757, 0.4638, 0.9039], ["C", "2i", 0.2953, 0.6244, 0.9478], ["C", "2i", 0.3988, 0.2763, 0.4723], ["C", "2i", 0.3668, 0.2729, 0.1248], ["C", "2i", 0.3741, 0.433, 0.172], ["C", "2i", 0.4108, 0.189, 0.3828], ["C", "2i", 0.4434, 0.4354, 0.8444], ["O", "2i", 0.0287, 0.8593, 0.1949], ["O", "2i", 0.4522, 0.9636, 0.2144], ["N", "2i", 0.1838, 0.1342, 0.1318], ["N", "2i", 0.4699, 0.7521, 0.9341], ["H", "2i", 0.0674, 0.4668, 0.5937], ["H", "2i", 0.0338, 0.3716, 0.2195], ["H", "2i", 0.1597, 0.9721, 0.6777], ["H", "2i", 0.1763, 0.8217, 0.5153], ["H", "2i", 0.1342, 0.3614, 0.9157], ["H", "2i", 0.1616, 0.5923, 0.2268], ["H", "2i", 0.0933, 0.2874, 0.6586], ["H", "2i", 0.1719, 0.6543, 0.9965], ["H", "2i", 0.25, 0.4592, 0.3144], ["H", "2i", 0.3423, 0.4383, 0.6378], ["H", "2i", 0.4352, 0.3088, 0.8114], ["H", "2i", 0.4258, 0.8101, 0.6464], ["H", "2i", 0.5555, 0.3462, 0.5141], ["S", "2i", 0.2242, 0.0009, 0.2125]], "relaxed_in": "r²SCAN+rVV10", "before_relaxation": {"source": "a measured one from the Crystallography Open Database", "space_group": "P-1", "cell": {"a": 6.295, "b": 8.241, "c": 13.755, "alpha": 95.04, "beta": 94.47, "gamma": 102.79}, "sites": [["Ag", "1a", 0, 0, 0], ["Ag", "1d", 0.5, 0, 0], ["C", "2i", 0.0068, 0.1001, 0.3526], ["C", "2i", 0.0085, 0.8189, 0.5572], ["C", "2i", 0.149, 0.3549, 0.6012], ["C", "2i", 0.1739, 0.2647, 0.504], ["C", "2i", 0.1984, 0.4618, 0.2307], ["C", "2i", 0.2108, 0.0992, 0.3227], ["C", "2i", 0.2877, 0.4656, 0.9011], ["C", "2i", 0.3041, 0.6229, 0.9444], ["C", "2i", 0.3733, 0.2616, 0.4728], ["C", "2i", 0.3728, 0.2725, 0.1234], ["C", "2i", 0.376, 0.432, 0.1703], ["C", "2i", 0.3934, 0.1785, 0.3832], ["C", "2i", 0.45, 0.4384, 0.8444], ["O", "2i", 0.0594, 0.8589, 0.1831], ["O", "2i", 0.4561, 0.9758, 0.2101], ["N", "2i", 0.1998, 0.1316, 0.1282], ["N", "2i", 0.4703, 0.7516, 0.9339], ["H", "2i", 0.0011, 0.3673, 0.6022], ["H", "2i", 0.0665, 0.3782, 0.2096], ["H", "2i", 0.1191, 0.9535, 0.6878], ["H", "2i", 0.1465, 0.8207, 0.5369], ["H", "2i", 0.1703, 0.3788, 0.9095], ["H", "2i", 0.1729, 0.5707, 0.2228], ["H", "2i", 0.1826, 0.2914, 0.6532], ["H", "2i", 0.1956, 0.6424, 0.9831], ["H", "2i", 0.2416, 0.4554, 0.2985], ["H", "2i", 0.2474, 0.4634, 0.61], ["H", "2i", 0.4431, 0.3309, 0.8152], ["H", "2i", 0.4684, 0.8234, 0.6358], ["H", "2i", 0.4992, 0.3168, 0.5127], ["S", "2i", 0.2376, 0.0038, 0.2055]]}}, "values": {"formation_energy_eV_per_atom": -0.11, "energy_above_hull_meV_per_atom": 230, "cohesive_energy_eV_per_atom": 4.86, "band_gap_eV": 2.62, "gap_is_direct": false, "least_direct_gap_eV": 2.92, "density_g_per_cm3": 1.92, "volume_Å3_per_atom": 9.95, "magnetic_order": "none", "covalent_groups_of_non_metals_per_formula_unit": {"C13H13N2O2S": 1}, "dimensions_of_bonding": 1, "is_polar": false, "nearest_neighbours_Å": {"C–H": 1.08, "C–N": 1.34, "C–C": 1.38, "O–S": 1.45, "Ag–N": 2.12}, "neighbours": {"Ag1 and Ag2": "2 N at 2.12 to 2.14 Å (180° apart), 2 O at 2.94 to 2.97 Å and 2 Ag at 2.99 Å [more N from 3.03 Å]", "C1, C2, C7, C9, C12 and C13": "1 H at 1.08 to 1.09 Å and 2 C at 1.38 to 1.40 Å (C–C–C 118 to 122°)", "C3 and C5": "3 H at 1.09 Å and 1 C at 1.50 Å", "C4 and C11": "3 C at 1.39 to 1.50 Å", "C6": "2 C at 1.39 Å (121° apart) and 1 S at 1.76 Å", "C8": "1 H at 1.08 Å, 1 N at 1.34 Å and 1 C at 1.38 Å (N–C–C 122°)", "C10": "2 N at 1.35 and 1.41 Å and 1 C at 1.41 Å", "O1 and O2": "1 S at 1.45 Å and 1 Ag at 2.94 to 2.97 Å (S–O–Ag 82 to 96°)", "N1": "1 C at 1.41 Å, 1 S at 1.61 Å (C–N–S 117°) and 1 Ag at 2.14 Å", "N2": "2 C at 1.34 and 1.35 Å (120° apart) and 1 Ag at 2.12 Å", "H1, H2, H3, H4, H5, H6, H7, H8, H9, H10, H11, H12 and H13": "1 C at 1.08 to 1.09 Å", "S": "2 O at 1.45 Å (117° apart), 1 N at 1.61 Å and 1 C at 1.76 Å"}, "shortest_distances_of_other_pairs_Å": {"Ag–C": 2.99, "Ag–S": 3.08}, "lowest_mixture_of_other_formulas": [{"formula": "C", "share_of_atoms": 0.398}, {"formula": "(NH4)2S", "space_group": "Fm-3m", "share_of_atoms": 0.344, "formation_energy_eV_per_atom": -0.377, "structure_is_from": "OQMD"}, {"formula": "H2O", "space_group": "R-3", "share_of_atoms": 0.188, "formation_energy_eV_per_atom": -1.067, "structure_is_from": "the Materials Project"}, {"formula": "CH4", "space_group": "I-43m", "share_of_atoms": 0.039, "formation_energy_eV_per_atom": -0.258, "structure_is_from": "the Materials Project"}, {"formula": "Ag", "share_of_atoms": 0.031}], "energy_above_that_mixture_meV_per_atom": 230}, "measured": ["Measured at an unlisted temperature: a = 6.295 Å, b = 8.241 Å, c = 13.755 Å, α = 95.04°, β = 94.47° and γ = 102.79° (Beloso et al., Inorganic Chemistry, 2005; COD 4308412). The relaxed volume is 7.6% smaller. In the measured cell, the relaxed fractional coordinates put every atom but H within 0.27 Å of its measured place, and every H within 0.86 Å. A measured place of H is often rough, above all where it was found with X-rays, which hardly see H and put it too near the atom that it is bonded to."], "notes_on_the_results": {"notes": ["DFT reaches this structure both by itself and after a learned potential has taken the relaxation's first steps. No distortion of lower symmetry was looked for, except any that an order of spins or orbitals brings, so the crystal may be unstable against one.", "Its volume ends 8% smaller than in the measured structure from which it began. The calculation leaves out thermal and zero-point expansion.", "Through its 2 O and 2 N, Ag1 shares edges with 2 S. Through its 2 O and 2 N, Ag2 shares corners with 2 S. Through its 2 O and 1 N, S shares an edge with 1 Ag, and a corner with 1 Ag. That count leaves out C.", "The strongest bonds, judged by their lengths, form chains, and the shortest contact between those is H–H at 2.25 Å. Between atoms other than H it is C–O at 3.03 Å.", "No moments survive from a start with parallel spins.", "The band gap is indirect, from Γ to the zone-boundary point k = (−0.5, 0.5, 0.5). The least direct gap lies at a point near k = (0.05, −0.03, 0.08). Here k is in the reciprocal axes of the conventional cell."]}, "run_times": {"relaxation_and_ground_state": ["The learned potential PET-MAD, first guess at the structure, which DFT may not use (64 atoms): 31 s on 4 vCPUs (Intel Xeon).", "r²SCAN+rVV10 single point, 2 runs (64 atoms, 18 k-points, spin-polarised): 20 to 24 s each on 16 vCPUs (AMD EPYC).", "r²SCAN+rVV10 relaxation, 5 runs (64 atoms): from 16 s (18 k-points, 2 steps) to 68 s (80 k-points, 2 steps) on 16 vCPUs (AMD EPYC), summing to 3.0 min.", "r²SCAN+rVV10 single point with band energies, 3 runs (64 atoms, 18 k-points): from 21 s (bands at 37 k-points) to 36 s (bands at 88 k-points) on 16 vCPUs (AMD EPYC), summing to 79 s.", "Together these used 82 vCPU-minutes."]}}